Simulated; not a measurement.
{"formula": "AlVO4", "space_group": "I-4", "property": "elastic stiffness", "method": {"name": "r²SCAN, from the stresses under small strains with the atoms relaxed, at 0 K", "program": "dft", "known_error": "In our tests of r²SCAN on semiconductors and insulators without moments, the bulk modulus was typically 6% from the measured one (167 crystals), and the shear modulus 4%, mostly too high (57)."}, "notes": ["The remaining notes are on the crystal's structure and ground state.", "In our tests on thirteen oxides of pentavalent V, the gap in r²SCAN was from 13% narrower than the measured one to 30% wider, and more often wider."], "caution": "Some of these results are doubtful; see the notes after them.", "structure": {"cell": {"a": 5.547, "c": 7.937}, "sites": [["Al", "2a", 0, 0, 0], ["V", "2c", 0, 0.5, 0.25], ["O", "8g", 0.0438, 0.2536, 0.1267]], "relaxed_in": "r²SCAN", "starting_structure": "a calculated one from the Open Quantum Materials Database"}, "values": {"bulk_modulus_GPa": null, "shear_modulus_GPa": null, "young_modulus_GPa": null, "poisson_ratio": null, "elastically_stable": null, "elastic_constants_GPa": null, "density_g_per_cm3": 1.93}, "ground_state": {"method": "r²SCAN", "program": "dft", "energy_above_hull_meV_per_atom": 40, "magnetic_order": "none"}, "notes_on_the_results": {"notes": ["A strain of about 1% moves atoms by up to 0.15 Å, too far for the stresses to be taken as linear in it, so there are no reliable elastic constants. The crystal is very soft along that motion, or unstable. Atoms of the site O move furthest, one of them roughly along [10−1], under the strain ε₃ = −1%, ε₄ = −1.5%, ε₆ = −1.5% (x along a and y in the plane of a and b).", "A linear fit to the stresses all the same gives, in GPa, C₁₁ = 39.0, C₁₂ = −26.8, C₁₃ = 5.6, C₃₃ = 45.1, C₄₄ = 7.1, C₆₆ = 14.6, C₁₆ = −3.0 (atoms relaxed under strains of about 1%, x along a and y in the plane of a and b). Hill's mean of those gives a bulk modulus of 8.2 GPa and a shear modulus of 12.4 GPa. These numbers may be far off, and don't count as results.", "The remaining notes are on the crystal's structure and ground state.", "The crystal's relaxation moved far from the starting structure.", "The crystal lies 40 meV per atom above another structure of this formula, one from the Materials Project in space group P-1."]}, "run_times": {"this_property": ["r²SCAN relaxation in a fixed cell for the elastic constants, 2 runs (6 atoms, 144 k-points, 5 steps): 24 to 25 s each on 4 vCPUs (Intel Xeon).", "r²SCAN relaxation in a fixed cell for the elastic constants, 2 runs (6 atoms, 144 k-points): 22 s (8 steps) and 28 s (12 steps) on 16 vCPUs (Intel Xeon).", "Together these used 17 vCPU-minutes."]}}